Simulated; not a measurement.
{"series": "added HCl, on diamond(100)-(2×1), with one H on each dimer atom", "what_changes": "the coverage", "about": "These values are gathered from the members' own records, and the series may have further members that aren't given here. A pair of members is compared in the methods that have both. The methods disagree on it if two put it in opposite orders, each by more than any stated margin, and it's otherwise too close to tell if one is within that margin. Signs are counted likewise. A percentage is null where the mean size is within the margin. Agreement between methods doesn't show that they're right.", "quantities": [{"quantity": "the mean energy of HCl(g) → HCl(surface, split or whole), in eV", "methods_and_checks": ["r²SCAN+rVV10, on the lowest structures that a search on learned potentials and DFT's relaxations found. A mean or a change counts from the starting surface. RPBE, rev-vdW-DF2 and HSE06 are single points on the r²SCAN+rVV10 structures and lattice, and of those only rev-vdW-DF2 has dispersion. The cell keeps the untreated lattice, so a modified layer can be strained. Energies have no zero-point, thermal or spin–orbit terms, and none is a barrier. Against measurements, r²SCAN+rVV10 overbound atoms on metals by a mean 12% of their bonds (28% for halogens), where RPBE erred by 5%, and its shifts of levels were off by 38%. Both missed our marks. No binding energy was checked on a semiconductor."], "members": [{"member": "1.0 per nm², or 1/16 for each (1×1) cell of the unreconstructed face", "note": "Back bonds broken in the cell: 1. Added atoms that lie beneath a neighbour: 0. Still whole: 0 of the 1 HCl. A whole HCl that only dispersion holds didn't count, and would probably be lower.", "r²SCAN+rVV10": 0.91, "RPBE": 1.8, "rev-vdW-DF2": 1.02, "HSE06": 1.31}, {"member": "2.0 per nm², or 1/8 for each (1×1) cell of the unreconstructed face", "note": "Back bonds broken in the cell: 1. Added atoms that lie beneath a neighbour, other than H on N, O or a halogen: 0. Still whole: 1 of the 2 HCl. A whole HCl that only dispersion holds didn't count, and would probably be lower.", "r²SCAN+rVV10": 0.31, "RPBE": 0.88, "rev-vdW-DF2": 0.38, "HSE06": 0.59}, {"member": "3.0 per nm², or 3/16 for each (1×1) cell of the unreconstructed face", "note": "Back bonds broken in the cell: 1. Added atoms that lie beneath a neighbour, other than H on N, O or a halogen: 0. Still whole: 2 of the 3 HCl. A whole HCl that only dispersion holds didn't count, and would probably be lower.", "r²SCAN+rVV10": 0.11, "RPBE": 0.59, "rev-vdW-DF2": 0.17}, {"member": "4.0 per nm², or 1/4 for each (1×1) cell of the unreconstructed face", "note": "Back bonds broken in the cell: 1. Added atoms that lie beneath a neighbour, other than H on N, O or a halogen: 0. Still whole: 3 of the 4 HCl. A whole HCl that only dispersion holds didn't count, and would probably be lower.", "r²SCAN+rVV10": 0.02, "RPBE": 0.44, "rev-vdW-DF2": 0.06, "HSE06": 0.24}, {"member": "5.9 per nm², or 3/8 for each (1×1) cell of the unreconstructed face", "note": "Back bonds broken in the cell: 1. Added atoms that lie beneath a neighbour, other than H on N, O or a halogen: 0. Still whole: 5 of the 6 HCl. A whole HCl that only dispersion holds didn't count, and might be lower.", "r²SCAN+rVV10": -0.08, "RPBE": 0.3, "rev-vdW-DF2": -0.04, "HSE06": 0.14}]}, {"quantity": "the rise of the vacuum level over the slab's inside, in eV", "methods_and_checks": ["r²SCAN+rVV10, on the lowest structures that a search on learned potentials and DFT's relaxations found. A mean or a change counts from the starting surface. RPBE, rev-vdW-DF2 and HSE06 are single points on the r²SCAN+rVV10 structures and lattice, and of those only rev-vdW-DF2 has dispersion. The cell keeps the untreated lattice, so a modified layer can be strained. Energies have no zero-point, thermal or spin–orbit terms, and none is a barrier. Against measurements, r²SCAN+rVV10 overbound atoms on metals by a mean 12% of their bonds (28% for halogens), where RPBE erred by 5%, and its shifts of levels were off by 38%. Both missed our marks. No binding energy was checked on a semiconductor. A rebuilt layer's shift of levels depends on the structure that its search ended in, which all the methods share. In 76 such layers a second search moved it by a mean 22% (0.24 eV) in r²SCAN+rVV10, and by up to 2 eV, with a change of sign. It moved 78 plain overlayers' shifts by a mean 4%, and seven of those by 0.05 to 0.5 eV."], "members": [{"member": "1.0 per nm², or 1/16 for each (1×1) cell of the unreconstructed face", "RPBE": 0.35, "rev-vdW-DF2": 0.33, "HSE06": 0.37}, {"member": "2.0 per nm², or 1/8 for each (1×1) cell of the unreconstructed face", "RPBE": 0.7, "rev-vdW-DF2": 0.67, "HSE06": 0.72}, {"member": "3.0 per nm², or 3/16 for each (1×1) cell of the unreconstructed face", "RPBE": 0.72, "rev-vdW-DF2": 0.69, "HSE06": 0.74}, {"member": "4.0 per nm², or 1/4 for each (1×1) cell of the unreconstructed face", "rev-vdW-DF2": 0.69, "HSE06": 0.75}, {"member": "5.9 per nm², or 3/8 for each (1×1) cell of the unreconstructed face", "r²SCAN+rVV10": 0.78, "RPBE": 0.77, "HSE06": 0.79}]}, {"quantity": "the energy to take off CH₂(g), in eV", "methods_and_checks": ["r²SCAN+rVV10. Each value is one local removal from the lowest structure that a search found, with ligands from within 5 Å. What stays behind was only relaxed, so a value is an upper bound, and can jump by several eV between members with the atom that was within reach and how well its hole heals. All the methods share those structures, so their agreement doesn't make such a jump a trend in etching. None has been checked against a measurement. RPBE, rev-vdW-DF2 and HSE06 are single points on the r²SCAN+rVV10 structures and lattice, and of those only rev-vdW-DF2 has dispersion. The cell keeps the untreated lattice, so a modified layer can be strained. Energies have no zero-point, thermal or spin–orbit terms, and none is a barrier."], "members": [{"member": "1.0 per nm², or 1/16 for each (1×1) cell of the unreconstructed face", "note": "Bonds cut: 2 C–C. It had 2 of its 2 ligands already.", "RPBE": 5.05, "rev-vdW-DF2": 5.97, "HSE06": 6.16}, {"member": "2.0 per nm², or 1/8 for each (1×1) cell of the unreconstructed face", "note": "Bonds cut: 2 C–C. It had 2 of its 2 ligands already.", "RPBE": 5.07, "HSE06": 6.16}, {"member": "3.0 per nm², or 3/16 for each (1×1) cell of the unreconstructed face", "note": "Bonds cut: 2 C–C. It had 2 of its 2 ligands already.", "RPBE": 5.01, "rev-vdW-DF2": 5.97, "HSE06": 6.15}, {"member": "4.0 per nm², or 1/4 for each (1×1) cell of the unreconstructed face", "note": "Bonds cut: 2 C–C. It had 2 of its 2 ligands already.", "RPBE": 5.13, "rev-vdW-DF2": 6.0, "HSE06": 6.23}, {"member": "5.9 per nm², or 3/8 for each (1×1) cell of the unreconstructed face", "note": "Bonds cut: 2 C–C. It had 2 of its 2 ligands already.", "RPBE": 5.06, "HSE06": 6.16}]}]}